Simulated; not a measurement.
{"formula": "BaZn2In2", "space_group": "I4/mmm", "property": "plasma frequency and Fermi velocity", "method": {"name": "r²SCAN", "program": "The DFT code and BoltzTraP2 26.3.1", "known_error": "In our tests on 28 metals, its plasma frequencies missed the measured ones by 13% in the median and were mostly too high, most of all in the magnets Fe and FeSn, at 1.7 and 2.6 times the measured."}, "notes": ["BoltzTraP2 interpolated the bands from 387 irreducible k-points. The sums over the Fermi surface are at 300 K, without spin–orbit coupling. The plasma frequency is Drude's, unscreened. All electrons are taken to have one mean free path λ, which isn't calculated. Correlations that make electrons heavier are left out."], "values": {"plasma_frequency_eV": 5.51, "rms_fermi_velocity_1e5_m_per_s": 8.36, "resistivity_times_mean_free_path_1e-16_ohm_m2": 14.1, "lowest_plasma_frequency_eV": 4.73, "highest_plasma_frequency_eV": 5.86, "resistivity_times_mean_free_path_along_best_axis_1e-16_ohm_m2": 12.6, "resistivity_times_mean_free_path_along_worst_axis_1e-16_ohm_m2": 18.6}, "structure": {"cell": {"a": 4.634, "c": 11.739}, "sites": [["Ba", "2a", 0, 0, 0], ["Zn", "4e", 0, 0, 0.3909], ["In", "4d", 0, 0.5, 0.25]], "relaxed_in": "r²SCAN", "starting_structure": "a calculated one from the Open Quantum Materials Database"}, "ground_state": {"method": "r²SCAN", "program": "dft", "energy_above_hull_meV_per_atom": 35, "magnetic_order": "none"}, "notes_on_the_results": {"notes": ["The plasma frequency is 5.86 eV in the ab plane and 4.73 along c, with a root mean square of 5.51. On their own k-mesh, these sums have 0.42 states per eV and atom at the Fermi level.", "The resistivity times λ is 12.6 × 10⁻¹⁶ Ω m² in the ab plane and 18.6 along c, with a harmonic mean of 14.1."]}, "run_times": {"this_property": ["r²SCAN single point with band energies, 4 runs (5 atoms, 400 k-points): from 11 s (bands at 65 k-points) to 26 s (bands at 320 k-points) on 4 vCPUs (AMD EPYC), summing to 79 s.", "r²SCAN single point with band energies (5 atoms, 400 k-points, bands at 387 k-points): 9 s on 16 vCPUs (AMD EPYC).", "BoltzTraP2, band interpolation and Boltzmann transport, 3 runs (5 atoms, 3 bands): from 7 s (153 irreducible k-points) to 8 s (65 irreducible k-points) on 4 vCPUs (AMD EPYC), summing to 22 s.", "Together these used 9.1 vCPU-minutes."]}}